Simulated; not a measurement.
{"formula": "Ca3FeCl8", "space_group": "C222", "property": "effective masses", "method": {"name": "r²SCAN+U+rVV10 without spin–orbit coupling or phonons, as the bare bands' conductivity masses, averaged over each edge's carriers at 300 K", "program": "The DFT code and BoltzTraP2 26.3.1"}, "notes": ["A carrier's mass is the harmonic mean over directions.", "The distance to the next band is the least at one k-point, among the states within 0.1 eV of the edge.", "A density-of-states mass is that of one band with both spins which would hold as many carriers.", "The moments are held in their order, which a real crystal may have lost at 300 K. Another order, even of nearly the same energy, can halve or double a heavy mass.", "Values are capped at 50 mₑ. A heavier mass is only rough, and the interpolation's noise can make it far too light.", "These masses can depend strongly on the U, and with the same U two codes differed by a quarter in one of our tests. Real carriers in such a crystal may hop as small polarons, which are left out.", "Coordinates of k are in the reciprocal axes of the conventional cell.", "The remaining notes are on the crystal's structure and ground state.", "In our tests on five chlorides and bromides, the gap in r²SCAN with a U was up to 1.5 eV too narrow.", "r²SCAN+U+rVV10 can choose the wrong magnetic order, or give one to a crystal that really has none."], "caution": "Some of these results are doubtful; see the notes after them.", "values": {"electron_mass_mₑ": 32, "electron_masses_by_direction_mₑ": {"along b": 17, "along a": 32, "along c": "over 50"}, "electron_density_of_states_mass_mₑ": 10, "effective_density_of_conduction_states_at_300_K_per_cm3": 8.2e+20, "conduction_bottom_at": "zone-boundary point k = (0, 1, 0)", "distance_to_the_next_conduction_band_of_its_spin_eV": 0.0, "distance_to_the_conduction_bottom_of_the_other_spin_eV": 1.28, "hole_mass_mₑ": 12, "hole_masses_by_direction_mₑ": {"along c": 6.1, "along a": 11, "along b": "over 50"}, "hole_density_of_states_mass_mₑ": 7.7, "effective_density_of_valence_states_at_300_K_per_cm3": 5.3e+20, "valence_top_at": "zone-boundary point k = (0.5, 0.5, 0.5)", "distance_to_the_next_valence_band_of_its_spin_eV": 1.21, "distance_to_the_valence_top_of_the_other_spin_eV": 0.66}, "structure": {"cell": {"a": 7.595, "b": 11.363, "c": 7.688}, "sites": [["Ca", "2a", 0, 0, 0], ["Ca", "4k", 0.25, 0.25, 0.7468], ["Fe", "2d", 0, 0, 0.5], ["Cl", "4g", 0, 0.2391, 0], ["Cl", "4h", 0, 0.2164, 0.5], ["Cl", "8l", 0.2367, 0.0106, 0.7339]], "relaxed_in": "r²SCAN+U+rVV10 (U = 2.5 eV on Fe)", "starting_structure": "a calculated one from the Alexandria database"}, "ground_state": {"method": "r²SCAN+U+rVV10", "program": "dft", "energy_above_hull_meV_per_atom": 46, "magnetic_order": "ferromagnetic", "kind_of_order_is_decided_in_this_method": false}, "notes_on_the_results": {"notes": ["Electrons, whose edge lies at the zone-boundary point k = (0, 1, 0): 17.0 mₑ along b, 32.2 along a and 220 along c, with a harmonic mean of 31.7. Their density-of-states mass, that of one band with both spins which would hold as many carriers as all their valleys do, is 10.2 mₑ. At the edge's own wavevector, the next band of its spin lies 0.06 eV higher. Among the states within 0.1 eV of the edge, that vertical distance falls to zero. The other spin's edge lies about 1.28 eV higher.", "Holes, whose edge lies at the zone-boundary point k = (0.5, 0.5, 0.5): 6.06 mₑ along c, 11.0 along a and 8700 along b, with a harmonic mean of 11.7. Their density-of-states mass, that of one band with both spins which would hold as many carriers as all their valleys do, is 7.67 mₑ. At the edge's own wavevector, the next band of its spin lies 1.52 eV lower. Among the states within 0.1 eV of the edge, that vertical distance falls to about 1.21 eV. The other spin's edge lies about 0.66 eV lower.", "The remaining notes are on the crystal's structure and ground state.", "The magnetic order is undecided, since the lowest states are too close to rank with confidence.", "The gap depends on the order: in r²SCAN+U+rVV10 and on the same k-points, another state, with opposed spins and no net moment, has a gap that is 0.08 eV wider."], "on_the_method": {"known_error": "We have no test on magnets or on bands as narrow as its electrons' and holes', whose masses depend strongly on the functional and the U, and whose real carriers often hop as small polarons."}}, "run_times": {"this_property": ["r²SCAN+U+rVV10 single point with band energies, 5 runs (12 atoms, 128 k-points, spin-polarised): from 16 s (bands at 1 k-point) to 66 s (bands at 320 k-points) on 16 vCPUs, summing to 2.8 min.", "BoltzTraP2, band interpolation and Boltzmann transport (12 atoms, 4 bands, 162 irreducible k-points): 7 s on 4 vCPUs (Intel Xeon).", "Together these used 45 vCPU-minutes."]}}